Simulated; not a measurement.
{"formula": "Ag5Al", "space_group": "P-62m", "property": "electric field gradients and quadrupole couplings", "method": {"name": "r²SCAN", "program": "dft", "known_error": "In our tests on 74 crystals, 83 quadrupole couplings of various elements lay typically 10% from the measured ones, and within 25% four times in five, though small ones can be far off."}, "notes": ["The gradients are for atoms at rest. Vzz is the tensor's principal value of largest size. A coupling is the size of eQVzz/h, for the isotope's tabulated quadrupole moment Q (Stone, IAEA, INDC(NDS)-0833, 2021). A site's number counts its element's sites in the structure's order."], "caution": "Some of these results are doubtful; see the notes after them.", "values": {"sites": {"Ag1": {"Vzz_1e21_V_per_m2": 0.4, "asymmetry": 0.0}, "Ag2": {"Vzz_1e21_V_per_m2": 0.71, "asymmetry": 0.23}, "Al": {"Vzz_1e21_V_per_m2": 0.05, "asymmetry": 0.0, "Vzz_axis": "along c", "isotope": "27Al", "quadrupole_coupling_size_MHz": 0.172, "highest_NQR_line_MHz": 0.052}}}, "structure": {"cell": {"a": 4.968, "c": 4.726}, "sites": [["Ag", "2c", "1/3", "2/3", 0], ["Ag", "3g", 0.3259, 0, 0.5], ["Al", "1a", 0, 0, 0]], "relaxed_in": "r²SCAN", "starting_structure": "a calculated one, made by putting other elements into a structure from the Materials Project or the Crystallography Open Database and relaxing it with the learned potential PET-OMat"}, "ground_state": {"method": "r²SCAN", "program": "dft", "energy_above_hull_meV_per_atom": 24, "magnetic_order": "none"}, "notes_on_the_results": {"notes": ["At Al, a coarser mesh of k-points changes the gradient by 65%.", "By Löwdin's projections, Al's p orbital along the axis of Vzz holds 0.96 electrons, and the two across it 0.95 each on average. These counts move charge from anions to cations, so they compare only between sites with like neighbours, and to about 0.03 electron. In our tests an imbalance of under 0.2 electron followed the gradient poorly.", "At Ag1 and Ag2, a coarser mesh of k-points may change the gradient by up to a quarter, or by 0.04 × 10²¹ V/m² where it is small."]}, "run_times": {"this_property": ["r²SCAN single point with electric field gradients (6 atoms, 17×17×17 k-mesh): 11 s on 16 vCPUs (AMD EPYC).", "r²SCAN single point with electric field gradients (6 atoms, 2,366 k-points): 17 s on 4 vCPUs (AMD EPYC).", "r²SCAN single point (6 atoms, 1,100 k-points): 13 s on 4 vCPUs (AMD EPYC).", "Together these used 4.9 vCPU-minutes."]}}